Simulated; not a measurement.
{"formula": "PaCoPN", "space_group": "P4/nmm", "property": "band gap", "method": {"name": "HSE06, without phonons or spin–orbit coupling", "program": "dft", "known_error": "In our tests HSE06 left no gap in two magnets that are measured to have one of about 1 eV or more."}, "notes": ["The calculation keeps the crystal's symmetry, so it could miss a gap that needs orbitals or charges to order, or atoms to pair.", "The remaining notes are on the crystal's structure and ground state.", "Few compounds of Pa have been made, so a missing competing phase is likelier than usual.", "DFT can miss strong correlation in the 5f bands of protactinium, so the real states at the Fermi level may be quite different.", "r²SCAN can give a metal moments that are too large, or that the real one lacks, and can choose the wrong order."], "caution": "Some of these results are doubtful; see the notes after them.", "values": {"band_gap_eV": 0.0, "sizes_of_the_largest_moments_within_atomic_spheres_μB": {"Co": 1.33}}, "structure": {"origin_choice": 2, "cell": {"a": 3.836, "c": 7.736}, "sites": [["Pa", "2c", 0.25, 0.25, 0.3426], ["Co", "2a", 0.75, 0.25, 0], ["P", "2c", 0.25, 0.25, 0.8572], ["N", "2b", 0.75, 0.25, 0.5]], "relaxed_in": "r²SCAN", "starting_structure": "a calculated one from the Alexandria database"}, "ground_state": {"method": "r²SCAN", "program": "dft", "energy_above_hull_meV_per_atom": 0, "band_gap_eV": 0.0, "band_gap_with_spin_orbit_eV": 0.0, "magnetic_order": "ferromagnetic", "kind_of_order_is_decided_in_this_method": false}, "notes_on_the_results": {"notes": ["Neither spin has a gap at the Fermi level in HSE06.", "HSE06's run for the gap ends with other moments than the ground state's: the net moment per formula unit goes from 0.64 to 1.29 μB.", "The remaining notes are on the crystal's structure and ground state.", "The magnetic order is undecided, since the lowest states are too close to rank with confidence."]}, "run_times": {"this_property": ["HSE06 single point with band energies, 2 runs (8 atoms, 128 k-points, bands at 5 k-points, spin-polarised): 2.3 to 2.7 min each on 16 vCPUs (AMD EPYC).", "PBEsol+U single point, 3 runs (8 atoms, 32 k-points, spin-polarised): 9 to 31 s each on 4 vCPUs (Intel Xeon), summing to 50 s.", "PBEsol+U search for the lowest filling of the orbitals (8 atoms, 32 k-points, spin-polarised, light settings): 11 s on 4 vCPUs (Intel Xeon).", "Together these used 83 vCPU-minutes."]}}